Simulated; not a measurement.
{"series": "N2H4* + I* → NH2NH* + HI* on Mo(321)", "what_changes": "the layer that covers the face", "about": "These values are gathered from the members' own records, and the series may have further members that aren't given here. A pair of members is compared in the methods that have both. The methods disagree on it if two put it in opposite orders, each by more than any stated margin, and it's otherwise too close to tell if one is within that margin. Signs are counted likewise. A percentage is null where the mean size is within the margin. Agreement between methods doesn't show that they're right.", "quantities": [{"quantity": "the top above the reactants, in eV", "methods_and_checks": ["Plane-wave PAW DFT. rev-vdW-DF2 made the structures and vibrations, from starts that learned potentials proposed, and r²SCAN+rVV10, optB88-vdW and RPBE are single points on those structures. optB88-vdW is close kin to rev-vdW-DF2, so their agreement shows little. RPBE has no dispersion, so it binds large fragments too weakly, to the slab and to each other. A star marks what is adsorbed. Energies are electronic, with no zero-point energy unless they say so. PET-MAD ran with D3 dispersion. A covered cell keeps its whole layer, and no barrier to getting through that is counted. Against 15 barriers of small molecules on Ru, Rh, Ir and NiAl, derived from measurements (three are those of functionals that match molecular beams, one of them RPBE), the mean absolute error was 0.41 eV (46% of the mean size) in rev-vdW-DF2, 0.50 (55%) in r²SCAN+rVV10, 0.35 (39%) in optB88-vdW and 0.16 (18%) in RPBE. On average rev-vdW-DF2 put the 7 from the gas 0.56 eV (77%) too low, the 5 splittings on the surface 0.29 eV (31%) too low and the 3 recombinations 0.28 eV (22%) too high. In rev-vdW-DF2, 29 differences between them of over 0.2 eV (0.87 on average) were 58% off, and 86% had the right sign. So rev-vdW-DF2 missed our pass mark (0.2 eV and 25%, with differences under 50% off and 85% right in sign). RPBE met it. Trends between faces are barely tested. No measured case had a halogen, a precursor or a large ligand, or was on Mo or a silicide. That check is of clean faces. Among spectators only two values were checked, water's binding among O on Ru and CO's barrier to burning among O on Rh (with 0.44 of a layer, against the measured 0.5), and the mean absolute error was 0.18 eV (20% of the mean size) in rev-vdW-DF2, 0.33 (37%) in r²SCAN+rVV10, 0.18 (21%) in optB88-vdW and 0.27 (30%) in RPBE. These are too few for a pass."], "members": [{"member": "none", "rev-vdW-DF2": 1.77, "r²SCAN+rVV10": 1.99, "optB88-vdW": 1.75, "RPBE": 1.87}, {"member": "I*, 6 in the cell, or 5.4 a nm²", "note": "Its own record lists doubts. ", "rev-vdW-DF2": 1.41, "r²SCAN+rVV10": 1.48, "optB88-vdW": 1.41, "RPBE": 1.01}], "agreement": {"margin": 0.05, "all methods but RPBE": {"on_each_member's_sign": {"agree": 2, "disagree": 0}, "on_each_pair's_order": {"agree": 1, "disagree": 0}}, "all methods": {"on_each_member's_sign": {"agree": 2, "disagree": 0}, "on_each_pair's_order": {"agree": 1, "disagree": 0}}, "r²SCAN+rVV10 against rev-vdW-DF2": {"on_each_member's_sign": {"agree": 2, "disagree": 0}, "on_each_pair's_order": {"agree": 1, "disagree": 0}, "mean_difference": 0.145, "mean_absolute_difference_as_percent_of_the_mean_size": 9.1, "mean_absolute_difference_in_changes_between_members_as_percent_of_their_mean_size": 41.7}, "optB88-vdW against rev-vdW-DF2": {"on_each_member's_sign": {"agree": 2, "disagree": 0}, "on_each_pair's_order": {"agree": 1, "disagree": 0}, "mean_difference": -0.01, "mean_absolute_difference_as_percent_of_the_mean_size": 0.6, "mean_absolute_difference_in_changes_between_members_as_percent_of_their_mean_size": 5.6}, "RPBE against rev-vdW-DF2": {"on_each_member's_sign": {"agree": 2, "disagree": 0}, "on_each_pair's_order": {"agree": 1, "disagree": 0}, "mean_difference": -0.15, "mean_absolute_difference_as_percent_of_the_mean_size": 15.7, "mean_absolute_difference_in_changes_between_members_as_percent_of_their_mean_size": 138.9}}}]}